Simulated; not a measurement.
{"formula": "NaAuCl6", "space_group": "C2/m", "property": "band gap", "method": {"name": "HSE06, without phonons or spin–orbit coupling, but for the values that name the coupling", "program": "dft", "known_error": "In our one test on a compound with trivalent Cu, Ag or Au, the mixed-valent AgO, HSE06's gap was a few tenths of an eV narrower than the measured one, though it often overstates other metals' gaps between d levels."}, "notes": ["If this gap lies between the filled and the empty d levels of Au, excitations within that shell can absorb light far below it.", "HSE06's band edges were sought on its k-mesh, at points where the ground state's bands lie at or near their edges, and where its own levels pointed to a narrower gap. So a place that symmetry doesn't fix is usually taken from those bands, and is only rough.", "The change that spin–orbit coupling makes to the gap is from HSE06 made self-consistent with it.", "Coordinates of k are in the reciprocal axes of the conventional cell."], "values": {"band_gap_eV": 3.05, "gap_type": "indirect", "valence_top_at": "zone-boundary point k = (0, 1, 0.5)", "conduction_bottom_at": "near k = (0.19, 0.55, −0.51)", "least_direct_gap_eV": 3.11, "least_direct_gap_at": "zone-boundary point k = (0, 1, 0.5)", "band_gap_with_spin_orbit_eV": 3.06, "least_direct_gap_with_spin_orbit_eV": 3.12}, "structure": {"cell": {"a": 6.671, "b": 9.9, "c": 7.446, "beta": 111.08}, "sites": [["Na", "2a", 0, 0, 0], ["Au", "2c", 0, 0, 0.5], ["Cl", "4i", 0.4669, 0, 0.1205], ["Cl", "8j", 0.0373, 0.1651, 0.2969]], "relaxed_in": "r²SCAN+rVV10", "starting_structure": "a calculated one from the Alexandria database"}, "ground_state": {"method": "r²SCAN+rVV10", "program": "dft", "energy_above_hull_meV_per_atom": 68, "band_gap_eV": 2.0, "band_gap_with_spin_orbit_eV": 2.0, "magnetic_order": "none"}, "notes_on_the_results": {"notes": ["In hindsight, the test on AgO probably shows no error of HSE06's."]}, "run_times": {"this_property": ["HSE06 single point with band energies, 2 runs (8 atoms): 6 s (18 k-points, bands at 2 k-points) and 13 s (45 k-points, bands at 7 k-points) on 16 vCPUs.", "HSE06+SOC single point with band energies (8 atoms, 18 k-points, bands at 2 k-points): 31 s on 16 vCPUs (AMD EPYC).", "Together these used 13 vCPU-minutes."]}}